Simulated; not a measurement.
{"formula": "CaZn2P2", "space_group": "P-3m1", "property": "lattice thermal conductivity", "of": {"temperature_K": 300}, "method": {"name": "the phonons' Boltzmann equation with three-phonon, four-phonon and isotope scattering, and wave-like tunnelling between branches, on forces from r²SCAN", "program": "The DFT code, phono3py 4.13 and FourPhonon 1.3, with our own scripts for the force constants", "known_error": "In our test of r²SCAN near 300 K on 44 crystals that are bonded in three dimensions, it lay typically 13% above single crystals' measured values and 50% above polycrystals', and one in ten was off by a factor of 2."}, "notes": ["The conductivity is a mean over directions, for the perfect lattice as it is at 0 K, whether or not that survives to this temperature.", "The force constants were fitted to the forces in 114 randomly displaced supercells, with Born charges found by perturbation theory with r²SCAN.", "The strongest bonds set the cubic forces' share, which says little of a loosely held atom.", "The carriers' medians are weighted by the heat that each mode carries, and that of the free path needn't be the product of the other two. These medians follow whichever modes still carry the heat, so more scattering can raise them.", "Branches are counted from the lowest at each wavevector.", "The phonons' mesh has 2,601 wavevectors, and a listed mode's share of the heat is that of all its equivalent wavevectors together. The modes nearest Γ also stand for the longer waves that the mesh misses, so their shares, and those of the lowest frequencies, depend on the mesh.", "Tunnelling between branches is in the conductivity, and is left out of the shares of the heat and of the medians.", "The grains' walls are taken to scatter every phonon. The values by axis within one grain have the bulk crystal's tunnelling.", "Wavevectors q are in the reciprocal axes of the conventional cell.", "The remaining notes are on the crystal's structure and ground state.", "The gap in r²SCAN is typically 20 to 30% too narrow, by our tests."], "values": {"conductivity_W_per_m_K": 6.3, "conductivity_by_axis_W_per_m_K": {"a": 7.1, "b": 7.1, "c": 4.8}, "isotopically_pure_conductivity_W_per_m_K": 6.5, "conductivity_in_100_nm_grains_W_per_m_K": 3.9, "conductivity_by_axis_within_one_100_nm_grain_W_per_m_K": {"a": 4.6, "b": 4.6, "c": 2.6}, "frequency_below_which_heat_is_carried_in_100_nm_grains_cm-1": {"50%": 78, "90%": 174}, "percent_of_heat_by_the_lowest_three_branches_in_100_nm_grains": 75, "lattice_thermal_diffusivity_mm2_per_s": 3.2, "isochoric_heat_capacity_MJ_per_m3_K": 2.0, "heat_carriers": {"median_free_path_nm": 49, "median_speed_km_per_s": 3.1, "median_lifetime_ps": 15, "percent_of_heat_capacity_that_carries_half_the_heat": 0.87}, "frequency_below_which_heat_is_carried_cm-1": {"50%": 64, "90%": 120}, "percent_of_heat_by_frequency_cm-1": {"0 to 20": 5, "20 to 40": 23, "40 to 60": 18, "60 to 80": 21, "80 to 100": 16, "100 to 120": 8, "120 to 140": 2, "140 to 160": 1, "160 to 180": 2, "180 to 200": 2, "over 200": 4}, "percent_of_heat_by_branch": {"1": 28, "2": 25, "3": 30, "4": 4, "5": 4, "6": 1, "7 to 15": 7}, "modes_that_carry_the_most_heat": [{"branch": 3, "at": "q = (1/17, 0, 0)", "equivalent_wavevectors": 6, "frequency_cm-1": 35, "speed_km_per_s": 6.1, "lifetime_ps": 47, "percent_of_heat": 5.0}, {"branch": 2, "at": "q = (1/17, 0, 0)", "equivalent_wavevectors": 6, "frequency_cm-1": 21, "speed_km_per_s": 3.7, "lifetime_ps": 94, "percent_of_heat": 3.8}, {"branch": 1, "at": "q = (1/17, 0, 0)", "equivalent_wavevectors": 6, "frequency_cm-1": 18, "speed_km_per_s": 3.2, "lifetime_ps": 87, "percent_of_heat": 2.6}, {"branch": 3, "at": "q = (0, 1/17, 1/9)", "equivalent_wavevectors": 6, "frequency_cm-1": 43, "speed_km_per_s": 5.4, "lifetime_ps": 34, "percent_of_heat": 2.5}, {"branch": 1, "at": "q = (1/17, 0, 1/9)", "equivalent_wavevectors": 6, "frequency_cm-1": 26, "speed_km_per_s": 3.2, "lifetime_ps": 91, "percent_of_heat": 2.4}, {"branch": 3, "at": "q = (0, 0, 1/9)", "equivalent_wavevectors": 2, "frequency_cm-1": 31, "speed_km_per_s": 5.6, "lifetime_ps": 75, "percent_of_heat": 2.4}, {"branch": 2, "at": "q = (1/17, 0, 1/9)", "equivalent_wavevectors": 6, "frequency_cm-1": 28, "speed_km_per_s": 3.4, "lifetime_ps": 77, "percent_of_heat": 2.3}, {"branch": 3, "at": "q = (1/17, 1/17, 1/9)", "equivalent_wavevectors": 12, "frequency_cm-1": 64, "speed_km_per_s": 5.4, "lifetime_ps": 16, "percent_of_heat": 1.9}], "heat_capacity_weighted_anharmonic_linewidth_percent_of_frequency": 2.4, "cubic_forces_at_classical_thermal_displacements_percent_of_harmonic": 21, "four_phonon_percent_of_heat_carrying_phonons_scattering": 7, "tunnelling_percent_of_conductivity": 2}, "measured": ["Measured: thermal conductivity 3.3 W/(m K) (295 K, experimental lattice thermal conductivity)."], "structure": {"cell": {"a": 4.013, "c": 6.812}, "sites": [["Ca", "1a", 0, 0, 0], ["Zn", "2d", "1/3", "2/3", 0.3668], ["P", "2d", "1/3", "2/3", 0.7367]], "relaxed_in": "r²SCAN", "starting_structure": "a measured one from the Crystallography Open Database"}, "ground_state": {"method": "r²SCAN", "program": "dft", "energy_above_hull_meV_per_atom": 0, "magnetic_order": "none"}, "notes_on_the_results": {"notes": ["The conductivity would be 8% higher without four-phonon scattering, and 1% lower in the relaxation-time approximation.", "Our own correction for the longest sound waves, which phono3py's mesh samples poorly, gives 11% of the conductivity.", "Tunnelling isn't calculated again for the mean values without four-phonon scattering, with one isotope of each element and in grains, but is held at 0.12 W/(m K).", "By the fitted force constants, the lowest optical mode at Γ is 92 cm⁻¹, moving the atoms mostly perpendicular to c, with 77% of its kinetic energy on Zn and 23% on P; and the lowest mode of the waves that double the cell, at A, is 58 cm⁻¹, moving the atoms mostly perpendicular to c, with 54% of its kinetic energy on Zn, 26% on P and 20% on Ca.", "A separate calculation of its harmonic spectrum, by frozen waves, found no imaginary mode at its own wavevectors."]}, "run_times": {"this_property": ["Drawing of randomly displaced supercells: 1 s on 4 vCPUs (Intel Xeon).", "r²SCAN single point, 112 runs: from 7 s (20 atoms, 2×2×2 k-mesh) to 22 s (30 atoms, 12 k-points) on 4 vCPUs (AMD EPYC), summing to 24 min.", "r²SCAN single point, 6 runs (30 atoms): from 9 s (3×3×3 k-mesh) to 23 s (36 k-points) on 16 vCPUs (AMD EPYC), summing to 85 s.", "r²SCAN DFPT permittivity and Born charges with their ground state (5 atoms, 288 k-points, further k-points of its own for the field's response): 38 s on 4 vCPUs (AMD EPYC).", "phono3py and FourPhonon, phonon Boltzmann transport with three-phonon scattering and randomly sampled four-phonon processes, after a fit of force constants to given forces (5 atoms, 2,601 three-phonon q-points): 3.0 min on 16 vCPUs (AMD EPYC).", "Together these used 2.8 vCPU-hours."]}}